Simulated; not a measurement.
{"step": "N(CH3)2* → CH3NCH2* + H*", "face": "D0₂₃-ZrAl₃(110)", "about": "Part of a network of reactions for the thermal atomic layer deposition of ZrAl3 on itself. The slab was cut from the crystal at rev-vdW-DF2's lattice (a = 4.007, c = 17.296 Å), and is 8.6 Å thick, with its lowest 57% of atoms held and Al outermost. In rev-vdW-DF2 it had the lowest surface energy of 26 endings of 5 low-index faces that aren't polar, each in its smallest cell, at chemical potentials midway between those of the film's equilibria with its two neighbouring solids. In rev-vdW-DF2's tests of this slab with Cl, CO and an adatom, a finer k-mesh than the energies' moved an energy of adsorption by up to 0.03 eV (1.9%), a wider cell (where the site was the same) by 0.01 eV (0.7%), and more held layers by 0.05 eV (3.6%), where the percentages are of those energies' mean size. The film is taken to be this form of the crystal, though it may grow in another, or be amorphous.", "method": "Plane-wave PAW DFT in our DFT code. rev-vdW-DF2 made the structures and vibrations, from starts that learned potentials proposed, and r²SCAN+rVV10, optB88-vdW and RPBE are single points on those structures. optB88-vdW is close kin to rev-vdW-DF2, so their agreement shows little, and RPBE has no dispersion, so it binds large fragments too weakly. A star marks what is adsorbed. Each fragment is alone in its cell on a clean face, where a film that grows is crowded and rough. Energies are electronic, with no zero-point energy unless they say so. The slab is Al66Zr18, with its lowest 48 atoms held, in a cell of 1.47 nm² by 25 Å, with a dipole correction. Its k-mesh is 2×2 shifted for structures and 3×3 shifted for energies, which are extrapolated from a Gaussian smearing of 0.2 eV. Each energy had a search for lower electronic states. rev-vdW-DF2's also tested for a magnet, and the other methods have spin only where it found one. Wavenumbers are with the slab held still, so by the reduced mass the stretch of a bond to one of its atoms is too low, by up to about half where that atom is much the lighter. Reactants and products are each at their lowest found, and apart, from runs that aren't among those timed here. Atoms count as bonded within 1.22 times the sum of their covalent radii plus 0.1 Å, and hollows of different stacking aren't told apart.", "search": "The learned potential PET-MAD began 18 scans and 40 guesses with the bonds half made, and refined the lowest, which it also tried at 24 other places. Another learned potential climbed from 32 copies of the lowest tops. DFT tried 4 of the lowest paths, and a lower one may exist. Moves between sites and conformers are taken to be faster than the step. One calculator jumped between all these structures, which is the likely cause of any warning on its trajectory's energy.", "known_errors": ["Against 15 barriers of small molecules on Ru, Rh, Ir and NiAl, derived from measurements (three are those of functionals that match molecular beams, one of them RPBE), the mean absolute error was 0.41 eV (46% of the mean size) in rev-vdW-DF2, 0.50 (55%) in r²SCAN+rVV10, 0.35 (39%) in optB88-vdW and 0.16 (18%) in RPBE. On average rev-vdW-DF2 put the 7 from the gas 0.56 eV (77%) too low, the 5 splittings on the surface 0.29 eV (31%) too low and the 3 recombinations 0.28 eV (22%) too high. In rev-vdW-DF2, 29 differences between them of over 0.2 eV (0.87 on average) were 58% off, and 86% had the right sign. So rev-vdW-DF2 missed our pass mark (0.2 eV and 25%, with differences under 50% off and 85% right in sign). RPBE met it. Trends between faces are barely tested. No measured case had a halogen, a precursor or a large ligand, or was on Mo or a silicide.", "A random 162 steps were searched again on PET-MAD alone, about three times as hard and from another seed. In rev-vdW-DF2 its top was over 0.1 eV lower (about 14% of a typical barrier) in 24, and that much higher in 11. Only 10 of the lower ones were converged saddles that lead to the products, and those were at most 0.5 eV lower.", "As a test of the program alone, VASP made r²SCAN+rVV10 single points on the same structures for 1099 steps of smaller fragments without spin. Its barriers differed from our DFT code's by a mean 0.004 eV (0.6% of their mean size), and by at most 0.03."], "outcome": "The top is a saddle that was converged on DFT's forces, with a negative curvature along its mode. DFT relaxations from its two sides gave the structures before and after it. Those could stop at 0.05 eV/Å, so either may be a shelf and no true minimum.", "top_above_the_reactants_eV": {"rev-vdW-DF2": 1.55, "r²SCAN+rVV10": 1.67, "optB88-vdW": 1.49, "RPBE": 1.46, "range": "0.21 eV, 14% of their mean size (0.18 eV without RPBE)"}, "reaction_energy_eV": {"rev-vdW-DF2": 0.98, "r²SCAN+rVV10": 1.07, "optB88-vdW": 0.95, "RPBE": 1.18, "range": "0.23 eV, 22% of their mean size (0.12 eV without RPBE)", "signs": "agree"}, "rates": {"about": "By transition-state theory, at kT/h over the highest in free energy of the top and the two sides, with no tunnelling, diffusion or count of equivalent paths. Where two fragments meet, a constant is per site, and is to be multiplied by both coverages. The adsorbate's atoms vibrate harmonically on a rigid slab, with imaginary modes and those under 50 cm⁻¹ raised to that, which understates the entropy of what is loosely bound.", "°C": [200, 300, 400], "forward": {"rev-vdW-DF2_zero_point_change_to_the_top_eV": -0.15, "rev-vdW-DF2_prefactor_over_the_top_at_300_°C_per_s": "1.7e+13", "log10_rate_constant_per_s": {"rev-vdW-DF2": [-1.7, 1.0, 2.8], "r²SCAN+rVV10": [-3.0, -0.1, 1.9], "optB88-vdW": [-1.1, 1.4, 3.3], "RPBE": [-0.7, 1.8, 3.5], "range": [2.3, 1.9, 1.6], "range_without_RPBE": [1.9, 1.5, 1.4]}}, "backward": {"rev-vdW-DF2_zero_point_change_to_the_top_eV": 0.02, "rev-vdW-DF2_prefactor_over_the_top_at_300_°C_per_s": "5.1e+13", "log10_rate_constant_per_s": {"rev-vdW-DF2": [7.3, 8.5, 9.3], "r²SCAN+rVV10": [7.0, 8.2, 9.1], "optB88-vdW": [7.6, 8.8, 9.6], "RPBE": [10.5, 11.1, 11.6], "range": [3.5, 2.9, 2.5], "range_without_RPBE": [0.6, 0.6, 0.5]}}}, "in_rev-vdW-DF2": {"apart": {"N(CH3)2*": "N to 2 Al", "CH3NCH2*": "C to 1 Al; N to 1 Al and 1 Zr", "H*": "H to 2 Al"}, "along_the_path": {"before": {"eV_against_the_top_on_the_structures_mesh": -1.55, "parting_C1–H3_Å": 1.1, "bonded": "N to 2 Al"}, "top": {"eV_against_the_top_on_the_structures_mesh": 0.0, "parting_C1–H3_Å": 2.05, "bonded": "H to 1 Al; N to 1 Al"}, "after": {"eV_against_the_top_on_the_structures_mesh": -0.03, "parting_C1–H3_Å": 3.01, "bonded": "H to 1 Al; N to 1 Al"}}, "at_the_top": {"bonds_to_the_slab_Å": {"H3–Al(s)": [1.65], "N5–Al(s)": [1.97]}, "own_bonds_Å": {"C1–H2": 1.09, "C1–H4": 1.1, "C1–N5": 1.3, "N5–C6": 1.46, "C6–H7": 1.1, "C6–H8": 1.1, "C6–H9": 1.1}, "bader_charge_e": -0.88, "bader_charges_e": {"C1": 0.63, "H2": 0.07, "H3": -0.65, "H4": 0.06, "N5": -1.38, "C6": 0.32, "H7": 0.03, "H8": 0.01, "H9": 0.03}, "work_function_eV": {"clean": 4.21, "with_it": 3.72}, "largest_move_of_a_slab_atom_Å": 0.26, "wavenumbers_cm-1": "56i 67 87 134 212 224 302 412 515 644 713 936 963 1078 1098 1223 1377 1404 1422 1437 1514 1591 2917 2984 3007 3019 3111", "structure_Å": "C1 0.00 0.00 2.62; H2 -0.50 0.83 2.11; H3 1.71 0.79 1.81; H4 0.35 0.15 3.65; N5 0.01 -1.17 2.07; C6 0.65 -2.27 2.78; H7 0.17 -3.22 2.51; H8 0.61 -2.12 3.87; H9 1.71 -2.34 2.46; Al(s) 1.98 0.95 0.19; Al(s) -0.25 -1.31 0.12"}}, "run_times": ["a search for a fragment's poses with the learned potential PET-MAD (93 atoms): 699 s on 16 vCPUs (Intel Xeon).", "a search for a step's saddles with the learned potential PET-MAD (93 atoms): 1,201 s on 16 vCPUs (AMD EPYC).", "rev-vdW-DF2 search for a saddle and its ends in our DFT code, with the learned potential PET-MAD choosing the steps, 2 runs (93 atoms): 746 to 935 s each on 16 vCPUs (Intel Xeon).", "rev-vdW-DF2 relaxation of a slab in our DFT code (84 atoms): 34 s on 16 vCPUs (Intel Xeon).", "rev-vdW-DF2 single point on a slab in our DFT code, with a search for lower electronic states, 3 runs (84 to 93 atoms): 63 to 517 s each on 16 vCPUs (AMD EPYC, Intel Xeon).", "r²SCAN+rVV10 single point on a slab in our DFT code, with a search for lower electronic states, 2 runs (84 to 93 atoms): 99 to 214 s each on 16 vCPUs (AMD EPYC, Intel Xeon).", "optB88-vdW single point on a slab in our DFT code, with a search for lower electronic states, 2 runs (84 to 93 atoms): 56 to 89 s each on 16 vCPUs (AMD EPYC, Intel Xeon).", "RPBE single point on a slab in our DFT code, with a search for lower electronic states, 2 runs (84 to 93 atoms): 31 to 33 s each on 16 vCPUs (AMD EPYC).", "searches for saddles and their ends with a learned potential, and not DFT (93 atoms): 25 s on one shared H100.", "rev-vdW-DF2 force constants of an adsorbate by finite differences in our DFT code, 2 runs (93 atoms): 720 to 859 s each on 16 vCPUs (Intel Xeon)."]}